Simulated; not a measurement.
{"formula": "SrAuZn3", "space_group": "I4mm", "property": "surface energy and work function", "of": {"face": "(0 0 1)", "terminations": ["Zn, with 2 Zn at 1.37 Å beneath it as cut", "Sr, with Au at 1.26 Å beneath it as cut"]}, "method": {"name": "r²SCAN on a slab", "program": "dft", "known_error": "In our r²SCAN tests, work functions were 0.2 eV too low on average and up to 0.7 (37 faces of 16 crystals), and five elements' mean surface energies within 21% of measurement; compounds' are untested."}, "notes": ["The surface stress is rough: in our test on one face of a metal, it went from 0.8 to 1.9 N/m with the mesh and the thickness.", "The cut breaks 42.6 Sr–Zn (3.35 to 3.48 Å) and 5.3 Au–Zn (2.61 Å) bonds per nm², for the two new faces together.", "The slab's two sides differ, so its energy and stress are their means, and any pair of numbers is in the order of the terminations.", "The slab is bare and stoichiometric. A learned potential (PET-OMat) chose its cut and starting positions, from which r²SCAN relaxed it, with its middle held. A reconstruction may have been missed, and no other thickness was tried.", "The values leave out spin–orbit coupling."], "structure": {"cell": {"a": 4.332, "c": 10.983}, "sites": [["Sr", "2a", 0, 0, 0], ["Au", "2a", 0, 0, 0.3855], ["Zn", "2a", 0, 0, 0.6227], ["Zn", "4b", 0, 0.5, 0.2479]], "relaxed_in": "r²SCAN", "starting_structure": "a calculated one from the Alexandria database", "slab": {"atoms": 15, "thickness_A": 16.5, "surface_cell": {"a": 4.33, "b": 4.33, "gamma": 90.0}}}, "values": {"mean_surface_energy_J_per_m2": 0.97, "work_function_eV": [4.15, 2.31], "mean_tensile_surface_stress_averaged_over_directions_N_per_m": 0.5, "outer_atoms_move_out_from_slab_middle_A": [{"Zn": -0.07}, {"Sr": -0.16}]}, "ground_state": {"method": "r²SCAN", "program": "dft", "energy_above_hull_meV_per_atom": 33, "magnetic_order": "none"}, "notes_on_the_results": {"notes": ["Another cut of this face gives 0.95 J/m², as the mean of its two sides."]}, "run_times": {"this_property": ["The learned potential PET-OMat, first guess at the structure, which DFT may not use (5 atoms): 9 s on 4 vCPUs (Intel Xeon).", "The learned potential PET-OMat, screening and relaxations of candidate slabs, 3 runs (at most 112 atoms): from 45 s (1 face) to 3.6 min (13 faces) on 16 vCPUs, summing to 5.1 min.", "r²SCAN relaxation in a fixed cell (30 atoms, 36 k-points, cell with vacuum, 5 steps): 2.3 min on 4 vCPUs (Intel Xeon 6975P-C).", "r²SCAN relaxation in a fixed cell, 4 runs (cell with vacuum): from 17 s (15 atoms, 81 k-points, 4 steps) to 2.0 min (40 atoms, 36 k-points, 4 steps) on 16 vCPUs (Intel Xeon), summing to 4.4 min.", "r²SCAN single point, 5 runs: from 73 s (5 atoms, 2,028 k-points) to 6.0 min (30 atoms, 81 k-points, cell with vacuum) on 4 vCPUs (Intel Xeon), summing to 13 min.", "r²SCAN single point, 5 runs: from 43 s (10 atoms, 972 k-points) to 71 s (20 atoms, 169 k-points, cell with vacuum) on 16 vCPUs, summing to 4.6 min.", "Together these used 4.8 vCPU-hours.", "These runs were for 5 cuts of its faces together."]}}